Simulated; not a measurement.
{"formula": "Rb2PuI6", "space_group": "P-1", "property": "band gap", "method": {"name": "HSE06, without phonons or spin–orbit coupling", "program": "dft", "known_error": "We have no test on such magnets, and in our tests on four magnetic dioxides of actinides HSE06 missed the measured gap by 0.3 eV on average."}, "notes": ["Whether the gap is direct is judged in the zone of the magnetic cell, which is twice as large as the crystal's primitive cell and folds its bands.", "Spin–orbit coupling, which is left out, splits a partly filled f shell, and may change this gap markedly.", "The remaining notes are on the crystal's structure and ground state.", "A partly filled 5f shell has several states in r²SCAN, and a calculation can end in one that is up to 0.1 eV per atom above the lowest, with another gap and another ranking of the magnetic orders. An order of the 5f electrons can distort a crystal far more here than it really does: in our tests it strained a cubic one by 3.5%.", "r²SCAN puts the filled 5f levels of plutonium too high and the empty ones too low, so the real gap may be much wider than r²SCAN's, as it was by 1.5 to 2 eV in our tests of three dioxides.", "r²SCAN+rVV10 can choose the wrong magnetic order, or give one to a crystal that really has none."], "caution": "The crystal's structure or ground state is in some doubt; see the notes after the results.", "structure": {"cell": {"a": 7.984, "b": 8.072, "c": 8.249, "alpha": 117.73, "beta": 118.81, "gamma": 90.2}, "sites": [["Rb", "2i", 0.2557, 0.7472, 0.5002], ["Pu", "1a", 0, 0, 0], ["I", "2i", 0.2007, 0.3164, 0.0064], ["I", "2i", 0.2336, 0.2498, 0.4919], ["I", "2i", 0.3176, 0.8047, 0.0104]], "relaxed_in": "r²SCAN+rVV10", "starting_structure": "a calculated one, made by putting other elements into a structure from the Materials Project or the Crystallography Open Database and relaxing it with the learned potential PET-OMat"}, "values": {"band_gap_eV": 1.48, "gap_type": "indirect", "least_direct_gap_eV": 1.52, "band_gap_with_spin_orbit_eV": null}, "ground_state": {"method": "r²SCAN+rVV10", "program": "dft", "energy_above_hull_meV_per_atom": 13, "band_gap_eV": 0.62, "band_gap_with_spin_orbit_eV": 0.66, "magnetic_order": "antiferromagnetic"}, "notes_on_the_results": {"notes": ["HSE06 with spin–orbit coupling isn't set up here for magnets. The change that the coupling makes in r²SCAN+rVV10 would leave a gap of 1.51 eV, but what it does to this partly filled shell there needn't hold in HSE06.", "The remaining notes are on the crystal's structure and ground state.", "The crystal's relaxation began in space group R-3 with 9 atoms in the primitive cell, and didn't keep that symmetry.", "Another structure of this formula, one from Alexandria in space group P2_1/c, lies 6 meV per atom below the crystal.", "The ground state's moments on plutonium are the spins alone, without the orbital moments that spin–orbit coupling brings. The real moments on plutonium, and their order, may be quite different, or they may vanish.", "The ground state's band edges weren't searched for again with spin–orbit coupling, so its gap with that may be too wide."]}, "run_times": {"this_property": ["HSE06 single point with band energies (18 atoms, 12 k-points, bands at 7 k-points, spin-polarised): 47 min on 32 vCPUs (AMD EPYC).", "PBEsol+U single point, 2 runs (18 atoms, 4 k-points, spin-polarised): 21 s to 5.3 min each on 4 vCPUs (Intel Xeon 6975P-C).", "PBEsol+U search for the lowest filling of the orbitals (18 atoms, 4 k-points, spin-polarised, light settings): 6.8 min on 4 vCPUs (Intel Xeon 6975P-C).", "HSE06 single point with band energies, with its SCF unconverged, 2 runs (18 atoms, 12 k-points, bands at 7 k-points, spin-polarised): 4.0 to 7.4 min each on 32 vCPUs (AMD EPYC).", "Together these used 32 vCPU-hours."]}}